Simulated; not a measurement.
{"formula": "BaGa12O19", "space_group": "P6_3mc", "property": "electric field gradients and quadrupole couplings", "method": {"name": "r²SCAN", "program": "dft", "known_error": "In our tests on 74 crystals, 83 quadrupole couplings of various elements lay typically 10% from the measured ones, and within 25% four times in five, though small ones can be far off."}, "notes": ["The gradients are for atoms at rest. Vzz is the tensor's principal value of largest size. A coupling is the size of eQVzz/h, for the isotope's tabulated quadrupole moment Q (Stone, IAEA, INDC(NDS)-0833, 2021). A site's number counts its element's sites in the structure's order.", "The remaining notes are on the crystal's structure and ground state.", "The gap in r²SCAN is typically 20 to 30% too narrow, by our tests."], "caution": "Some of these results are doubtful; see the notes after them.", "structure": {"cell": {"a": 5.808, "c": 23.004}, "sites": [["Ba", "2b", "1/3", "2/3", -0.0004], ["Ga", "2a", 0, 0, 0.0109], ["Ga", "2a", 0, 0, 0.2511], ["Ga", "2b", "1/3", "2/3", 0.2782], ["Ga", "2b", "1/3", "2/3", 0.4402], ["Ga", "2b", "1/3", "2/3", 0.5616], ["Ga", "2b", "1/3", "2/3", 0.7237], ["Ga", "6c", 0.1675, 0.8325, 0.8594], ["Ga", "6c", 0.169, 0.831, 0.143], ["O", "2a", 0, 0, 0.1011], ["O", "2a", 0, 0, 0.3977], ["O", "2b", "1/3", "2/3", 0.196], ["O", "2b", "1/3", "2/3", 0.8056], ["O", "6c", 0.1549, 0.8451, 0.6984], ["O", "6c", 0.1557, 0.8443, 0.3021], ["O", "6c", 0.182, 0.818, 0.502], ["O", "6c", 0.4972, 0.5028, 0.1029], ["O", "6c", 0.4977, 0.5023, 0.8991]], "relaxed_in": "r²SCAN", "starting_structure": "a calculated one from the Materials Project"}, "values": {"sites": {"Ba": {"Vzz_1e21_V_per_m2": -3.23, "asymmetry": 0.0, "isotope": "137Ba", "quadrupole_coupling_size_MHz": 18.4, "highest_NQR_line_MHz": 9.21}, "Ga1": {"Vzz_1e21_V_per_m2": 14.1, "asymmetry": 0.0, "Vzz_axis": "along c", "isotope": "69Ga", "quadrupole_coupling_size_MHz": 58.5, "highest_NQR_line_MHz": 29.2}, "Ga2": {"Vzz_1e21_V_per_m2": 0.47, "asymmetry": 0.0, "Vzz_axis": "along c", "isotope": "69Ga", "quadrupole_coupling_size_MHz": 1.93, "highest_NQR_line_MHz": 0.966}, "Ga3": {"Vzz_1e21_V_per_m2": 2.31, "asymmetry": 0.0, "Vzz_axis": "along c (towards a neighbouring O)", "isotope": "69Ga", "quadrupole_coupling_size_MHz": 9.56, "highest_NQR_line_MHz": 4.78}, "Ga4": {"Vzz_1e21_V_per_m2": 1.35, "asymmetry": 0.0, "Vzz_axis": "along c", "isotope": "69Ga", "quadrupole_coupling_size_MHz": 5.58, "highest_NQR_line_MHz": 2.79}, "Ga5": {"Vzz_1e21_V_per_m2": 1.01, "asymmetry": 0.0, "Vzz_axis": "along c", "isotope": "69Ga", "quadrupole_coupling_size_MHz": 4.17, "highest_NQR_line_MHz": 2.08}, "Ga6": {"Vzz_1e21_V_per_m2": 0.4, "asymmetry": 0.0, "Vzz_axis": "along c (towards a neighbouring O)", "isotope": "69Ga", "quadrupole_coupling_size_MHz": 1.66, "highest_NQR_line_MHz": 0.831}, "Ga7": {"Vzz_1e21_V_per_m2": 3.84, "asymmetry": 0.11, "Vzz_axis": "along c", "isotope": "69Ga", "quadrupole_coupling_size_MHz": 15.9, "highest_NQR_line_MHz": 7.96}, "Ga8": {"Vzz_1e21_V_per_m2": -3.54, "asymmetry": 0.92, "Vzz_axis": "at right angles to c", "isotope": "69Ga", "quadrupole_coupling_size_MHz": 14.7, "highest_NQR_line_MHz": 8.29}, "O1": {"Vzz_1e21_V_per_m2": 2.1, "asymmetry": 0.0, "isotope": "17O", "quadrupole_coupling_size_MHz": 1.3, "highest_NQR_line_MHz": 0.391}, "O2": {"Vzz_1e21_V_per_m2": -1.97, "asymmetry": 0.0, "isotope": "17O", "quadrupole_coupling_size_MHz": 1.22, "highest_NQR_line_MHz": 0.366}, "O3": {"Vzz_1e21_V_per_m2": 5.89, "asymmetry": 0.0, "isotope": "17O", "quadrupole_coupling_size_MHz": 3.65, "highest_NQR_line_MHz": 1.09}, "O4": {"Vzz_1e21_V_per_m2": 6.63, "asymmetry": 0.0, "isotope": "17O", "quadrupole_coupling_size_MHz": 4.1, "highest_NQR_line_MHz": 1.23}, "O5": {"Vzz_1e21_V_per_m2": 6.29, "asymmetry": 0.07, "isotope": "17O", "quadrupole_coupling_size_MHz": 3.89, "highest_NQR_line_MHz": 1.17}, "O6": {"Vzz_1e21_V_per_m2": 6.26, "asymmetry": 0.14, "isotope": "17O", "quadrupole_coupling_size_MHz": 3.87, "highest_NQR_line_MHz": 1.16}, "O7": {"Vzz_1e21_V_per_m2": 9.0, "asymmetry": 0.58, "isotope": "17O", "quadrupole_coupling_size_MHz": 5.57, "highest_NQR_line_MHz": 1.58}, "O8": {"Vzz_1e21_V_per_m2": -7.72, "asymmetry": 0.39, "isotope": "17O", "quadrupole_coupling_size_MHz": 4.78, "highest_NQR_line_MHz": 1.4}, "O9": {"Vzz_1e21_V_per_m2": -7.67, "asymmetry": 0.49, "isotope": "17O", "quadrupole_coupling_size_MHz": 4.75, "highest_NQR_line_MHz": 1.37}}}, "ground_state": {"method": "r²SCAN", "program": "dft", "energy_above_hull_meV_per_atom": 0, "magnetic_order": "none"}, "notes_on_the_results": {"notes": ["By Löwdin's projections, Ga1's p orbital along the axis of Vzz holds 0.38 electrons, and the two across it 0.45 each on average; Ga7's p orbital along the axis of Vzz holds 0.42 electrons, and the two across it 0.43 each on average; Ga8's p orbital along the axis of Vzz holds 0.44 electrons, and the two across it 0.42 each on average. These counts move charge from anions to cations, so they compare only between sites with like neighbours, and to about 0.03 electron. In our tests an imbalance of under 0.2 electron followed the gradient poorly.", "Where the asymmetry is near 1, Vzz's sign and axis say little."]}, "run_times": {"this_property": ["r²SCAN single point with electric field gradients (64 atoms, 98 k-points): 42 s on 16 vCPUs (AMD EPYC).", "r²SCAN single point (64 atoms, 98 k-points): 78 s on 16 vCPUs (AMD EPYC).", "Together these used 32 vCPU-minutes."]}}